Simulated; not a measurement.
{"formula": "Y6Ge2AsTe3", "space_group": "C2/m", "property": "electric field gradients and quadrupole couplings", "method": {"name": "r²SCAN+rVV10", "program": "dft", "known_error": "In our tests on 74 crystals, 83 quadrupole couplings of various elements lay typically 10% from the measured ones, and within 25% four times in five, though small ones can be far off."}, "notes": ["The gradients are for atoms at rest. Vzz is the tensor's principal value of largest size. A coupling is the size of eQVzz/h, for the isotope's tabulated quadrupole moment Q (Stone, IAEA, INDC(NDS)-0833, 2021). A site's number counts its element's sites in the structure's order.", "Spin–orbit coupling is left out, which can move the gradients at and beside Te. In our tests it moved some heavy elements' by next to nothing, and Bi's in Bi₂Se₃ by over half."], "caution": "Some of these results are doubtful; see the notes after them.", "structure": {"cell": {"a": 18.633, "b": 4.217, "c": 8.564, "beta": 104.51}, "sites": [["Y", "4i", 0.1613, 0, 0.1022], ["Y", "4i", 0.1736, 0, 0.5662], ["Y", "4i", 0.4915, 0, 0.7642], ["Ge", "4i", 0.3337, 0, 0.668], ["As", "2a", 0, 0, 0], ["Te", "2c", 0, 0, 0.5], ["Te", "4i", 0.3348, 0, 0.1663]], "relaxed_in": "r²SCAN+rVV10", "starting_structure": "a calculated one from the Alexandria database"}, "values": {"sites": {"Y1": {"Vzz_1e21_V_per_m2": 2.24, "asymmetry": 0.34}, "Y2": {"Vzz_1e21_V_per_m2": 0.82, "asymmetry": 0.09}, "Y3": {"Vzz_1e21_V_per_m2": -2.16, "asymmetry": 0.16}, "Ge": {"Vzz_1e21_V_per_m2": 0.95, "asymmetry": 0.23, "isotope": "73Ge", "quadrupole_coupling_size_MHz": 4.5, "highest_NQR_line_MHz": 0.747}, "As": {"Vzz_1e21_V_per_m2": 1.0, "asymmetry": 0.8, "Vzz_axis": "at 57° to its shortest bond (to Y)", "isotope": "75As", "quadrupole_coupling_size_MHz": 7.52, "highest_NQR_line_MHz": 4.14}, "Te1": {"Vzz_1e21_V_per_m2": 1.78, "asymmetry": 0.4}, "Te2": {"Vzz_1e21_V_per_m2": 1.56, "asymmetry": 0.0}}}, "ground_state": {"method": "r²SCAN+rVV10", "program": "dft", "energy_above_hull_meV_per_atom": 0, "magnetic_order": "none"}, "notes_on_the_results": {"notes": ["By Löwdin's projections, As's p orbital along the axis of Vzz holds 1.38 electrons, and the two across it 1.36 each on average. These counts move charge from anions to cations, so they compare only between sites with like neighbours, and to about 0.03 electron. In our tests an imbalance of under 0.2 electron followed the gradient poorly.", "At Y1, Y2, Y3, Ge, Te1 and Te2, a coarser mesh of k-points may change the gradient by up to a quarter, or by 0.04 × 10²¹ V/m² where it is small."]}, "run_times": {"this_property": ["r²SCAN+rVV10 single point with electric field gradients, 2 runs (12 atoms): 19 s (288 k-points) and 29 s (600 k-points) on 16 vCPUs (AMD EPYC).", "r²SCAN+rVV10 single point (12 atoms, 288 k-points): 26 s on 16 vCPUs (AMD EPYC).", "Together these used 20 vCPU-minutes."]}}